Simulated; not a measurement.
{"formula": "Zn3Al2", "space_group": "R-3m", "property": "relaxed structure and formation energy", "method": {"name": "r²SCAN", "program": "dft", "known_error": "On alloys and other crystals with few anions or none in our tests, it missed measured formation enthalpies by 0.05 eV per atom and volumes by 1.5% on average. Its competing phases and elements may have used any of our builds. Put on one zero, their energies agreed within 0.13 meV per atom in nine of ten, but about one magnetic run in fifty ended in another state."}, "notes": ["A learned potential took the relaxation's first steps, and DFT finished it. No distortion of lower symmetry was looked for, except any that an order of spins or orbitals brings, so the crystal may be unstable against one.", "The hull is built from a list of measured and predicted phases of these elements, in the same method. Most of those were relaxed by a learned potential and then loosely by DFT, which in a few left the potential's cell as it was.", "The states at the Fermi level are averaged over about 0.1 eV.", "A label such as Zn1 counts that element's sites, in the structure's order.", "The formation energy is relative to hcp Zn and fcc Al.", "Our list of phases has no other structure of this formula, so none was compared."], "structure": {"cell": {"a": 2.852, "c": 32.15}, "sites": [["Zn", "3a", 0, 0, 0], ["Zn", "6c", 0, 0, 0.199], ["Al", "6c", 0, 0, 0.4003]], "relaxed_in": "r²SCAN", "before_relaxation": {"source": "a calculated one from the Alexandria database", "space_group": "R-3m", "cell": {"a": 2.923, "c": 32.05}, "sites": [["Zn", "3a", 0, 0, 0], ["Zn", "6c", 0, 0, 0.199], ["Al", "6c", 0, 0, 0.4004]]}}, "values": {"formation_energy_eV_per_atom": 0.028, "energy_above_hull_meV_per_atom": 28, "cohesive_energy_eV_per_atom": 2.29, "band_gap_eV": 0.0, "states_at_fermi_level_per_eV_per_atom": 0.26, "unenhanced_sommerfeld_coefficient_mJ_per_K2_per_mol_of_atoms": 0.61, "density_g_per_cm3": 5.5, "volume_Å3_per_atom": 15.1, "magnetic_order": "none", "dimensions_of_bonding": 3, "is_polar": false, "nearest_neighbours_Å": {"Zn–Zn": 2.65, "Zn–Al": 2.71}, "neighbours": {"Zn1": "6 Al at 2.71 Å and 6 Zn at 2.85 Å [cuboctahedron]", "Zn2": "9 Zn (3 at 2.65 and 6 at 2.85 Å) and 3 Al at 2.72 Å [cuboctahedron]", "Al": "6 Zn (3 at 2.71 and 3 at 2.72 Å) and 6 Al at 2.85 Å [cuboctahedron]"}, "lowest_mixture_of_other_formulas": [{"formula": "Zn", "share_of_atoms": 0.6}, {"formula": "Al", "share_of_atoms": 0.4}], "energy_above_that_mixture_meV_per_atom": 28}, "notes_on_the_results": {"notes": ["The relaxed crystal is itself among the listed phases, one from Alexandria.", "No lower state came from starting with parallel spins."]}, "run_times": {"relaxation_and_ground_state": ["The learned potential PET-MAD, first guess at the structure, which DFT may not use (5 atoms): 11 s on 4 vCPUs (Intel Xeon).", "r²SCAN single point, 5 runs (5 atoms): from 4 s (432 k-points, light settings) to 6 s (1,568 k-points) on 4 vCPUs, summing to 26 s.", "r²SCAN relaxation (5 atoms, 675 k-points, 8 steps): 11 s on 4 vCPUs (Intel Xeon 6975P-C).", "r²SCAN single point with band energies (5 atoms, 675 k-points, bands at 280 k-points): 10 s on 4 vCPUs (Intel Xeon 6975P-C).", "Together these used 3.9 vCPU-minutes."]}}